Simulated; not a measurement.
{"formula": "Rb2LiIrCl6", "space_group": "P-3m1", "property": "spin–orbit splittings at the band edges", "method": {"name": "r²SCAN with spin–orbit coupling", "program": "dft", "known_error": "In our tests on 11 semiconductors with no atom heavier than tellurium, r²SCAN's split-off energies were typically 5% under the measured ones (in Carrier and Wei, arXiv:cond-mat/0403409), while its gaps are usually too narrow, and its spin splittings have had only one test against measurement (Sakano et al., arXiv:1205.3005)."}, "notes": ["The bands, and so the gap, were made self-consistent with spin–orbit coupling, with no atom moved.", "The crystal has an inversion, which with time reversal keeps every level twofold, so no band's spins are split.", "The remaining notes are on the crystal's structure and ground state.", "In our tests on compounds of Rh, Ir, Pd, Pt or Au with oxygen or a halogen, the gap in r²SCAN+rVV10 was typically 30 to 50% narrower than HSE06's, which may itself be too wide.", "With spin–orbit coupling a gap in r²SCAN+rVV10 is usually too narrow, so it needn't be nearer the real one than the gap without."], "structure": {"cell": {"a": 6.902, "c": 5.931}, "sites": [["Rb", "2d", "1/3", "2/3", 0.2648], ["Li", "1a", 0, 0, 0], ["Ir", "1b", 0, 0, 0.5], ["Cl", "6i", 0.1609, 0.8391, 0.731]], "relaxed_in": "r²SCAN+rVV10", "starting_structure": "a calculated one, made by putting other elements into a structure from the Materials Project or the Crystallography Open Database and relaxing it with the learned potential PET-OMat"}, "values": {"r²SCAN_gap_without_the_coupling_eV": 2.25, "r²SCAN_gap_with_the_coupling_eV": 2.15, "valence_top_at": "K", "conduction_bottom_at": "L", "valence_spin_splitting_meV": 0, "valence_spin_splitting_coefficient_α_eV_Å": 0, "conduction_spin_splitting_meV": 0, "conduction_spin_splitting_coefficient_α_eV_Å": 0}, "ground_state": {"method": "r²SCAN+rVV10", "program": "dft", "energy_above_hull_meV_per_atom": 0, "magnetic_order": "none"}, "notes_on_the_results": {"notes": ["Without the coupling, the valence edge at M has three levels within 573 meV. With it, the second pair of levels there lies 534 meV lower than the first, and the third 894 meV lower. The closest fit to one threefold level has a split-off energy of 591 meV, with the reverse of the coupling's sign in p orbitals. That doesn't count as a value, since levels so far apart may be unrelated, and fit by chance.", "Without the coupling, the conduction edge isn't a threefold level that lies clear of the other bands, so it gets no split-off energy."]}, "run_times": {"this_property": ["r²SCAN single point, 2 runs (10 atoms): 8 s (48 k-points) and 13 s (180 k-points) on 4 vCPUs (Intel Xeon).", "r²SCAN single point with band energies, 2 runs (10 atoms, 48 k-points): 19 s (bands at 55 k-points) and 22 s (bands at 68 k-points) on 4 vCPUs (Intel Xeon).", "r²SCAN+SOC single point with band energies (10 atoms, 48 k-points, with a search for the band edges over many further k-points): 6 s on 16 vCPUs (Intel Xeon).", "Together these used 5.7 vCPU-minutes."]}}